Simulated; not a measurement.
{"title": "The residual resistivity of TiN (rock salt) with vacancies on sites of Ti, 5.8 for each 100 of all its sites, which is 12% of its Ti sites", "composition, at.%": {"Ti": 46.9, "N": 53.1}, "the perfect crystal": "TiN (rock salt), Fm-3m (225)", "series": ["The residual resistivity of TiN (rock salt) with vacancies on sites of Ti", "The residual resistivity of TiN (rock salt) with defects, about 6 for each 100 of all the crystal's sites", "The residual resistivity of nitrides with vacancies on sites of the other element, about 6 for each 100 of all the crystal's sites"], "method": "The Kubo–Greenwood formula, summed by our own script on the levels and velocities of plane-wave PAW DFT in VASP 6.6.1, in r²SCAN, PBEsol and LDA, all on structures that PBEsol relaxed at 520 eV on 2×2×2 k-points. Each method has one self-consistent run on each cell, on 8 other inequivalent k-points, at 400 eV, with a Gaussian smearing of 0.1 eV and the PBE PAW datasets N and Ti_pv. The runs have no spin, and no moments were tried. A periodic cell conducts perfectly by itself, so each one's conductivity, as a mean over directions, was summed with an added scattering rate η of 0.1 to 0.5 eV (a Lorentzian's half width), and fitted to 1/(ρ + aη) + cη. The result is the cells' mean ρ, and the extrapolation is our own. The atoms are at rest, so it leaves out phonons, as well as grain boundaries, surfaces, spin–orbit coupling and localisation beyond the cell.", "structures found by": "Three supercells of different shapes each had 104 Ti and 104 N sites. In each, 12 random Ti atoms were taken out. Each cell was shaken and relaxed on the learned potential PET-MAD, and PBEsol then relaxed its atoms and its cell. The disorder is frozen in, and wasn't annealed. We didn't calculate whether the crystal would hold so much, or would hold it in this form, so a real film may instead have other defects, clusters or a second phase.", "our tests": "We compared about 680 of our results with about 3 defects for each 100 sites, in PBEsol, with the dilute limit by another method and program, which they needn't match exactly. In hosts with ample carriers, about 530 defects with no spin gave a median of 0.99 times that limit, with four fifths between 0.78 and 1.22 times, and all between 0.3 and 2.5. Another 70 weak scatterers, whose limit is under 5 µΩ·cm, gave 0.8 to 2.3 times, and 34 that were run with spin 0.2 to 1.9. In semimetals and other hosts with few carriers, 46 gave 0.1 to 3.3 times. That leaves out the cases that we call unresolved and ten whose guests lay in another place, and no larger amount was compared. The functionals share these errors, so their spread is no bound on them.", "lab check": "This method narrowly passed its lab check on crystals. r²SCAN (or PBEsol, for three with moments) was off by a factor of 1.32 on average, where our limit for passing is 1.35, against the measured residual resistivities of 21 crystals with 2 to 26% of vacancies or solutes. It gave 0.6 to 1.3 times the measured value, but 3.5 times for one nitride whose perfect crystal is unstable. It put in the right order all ten pairs that differ only in amount, and whose measured values differ by over 20%. None had interstitials or exchanged atoms, and none was of NiAl, TiN, Ru, Mo, Rh or Ir.", "results": {"r²SCAN": {"the residual resistivity, in µΩ·cm": 64.4, "the same from each cell alone, µΩ·cm": [57.3, 72.2, 63.6], "the same from η of 0.2 to 0.6 eV, µΩ·cm": 67.8, "the same for the perfect crystal, which should give zero, µΩ·cm": 0.2, "states at the Fermi level, per eV and atom": 0.29, "the perfect crystal's states there": 0.41}, "PBEsol": {"the residual resistivity, in µΩ·cm": 62.1, "the same from each cell alone, µΩ·cm": [55.0, 68.7, 62.4], "the same from η of 0.2 to 0.6 eV, µΩ·cm": 65.4, "the same for the perfect crystal, which should give zero, µΩ·cm": 0.2, "states at the Fermi level, per eV and atom": 0.3, "the perfect crystal's states there": 0.42}, "LDA": {"the residual resistivity, in µΩ·cm": 62.0, "the same from each cell alone, µΩ·cm": [55.1, 68.4, 62.6], "the same from η of 0.2 to 0.6 eV, µΩ·cm": 65.4, "the same for the perfect crystal, which should give zero, µΩ·cm": 0.2, "states at the Fermi level, per eV and atom": 0.3, "the perfect crystal's states there": 0.42}}, "the methods' range, as % of their mean": 4, "the resistivity over the number of defects for each 100 of all the sites, µΩ·cm": {"r²SCAN": 11, "PBEsol": 11, "LDA": 11}, "each element's rough share of the states at the Fermi level within the atoms' spheres, in r²SCAN, %": {"Ti": 87, "N": 13}, "the relaxed cells, in PBEsol": {"density, g/cm³": 5.09, "the perfect crystal's density, g/cm³": 5.51, "swelling over the perfect crystal with as many sites, % by volume (unsure by 0.5 points or more)": -1.5, "the largest principal strain of any cell against the perfect crystal, at equal volumes, % (unsure by up to 2 points)": 0.2, "rms move of the atoms from their sites, Å": 0.11, "shortest and typical distance from an atom of the first element to the nearest of the second, Å": {"Ti–Ti": [2.78, 2.88], "Ti–N": [1.78, 2.02], "N–N": [2.72, 2.88]}}, "the first cell": {"vectors, Å": [[6.281, -8.359, 6.297], [-10.468, -6.267, 0.002], [4.186, -6.262, -10.483]], "atoms, Å": [["N", -2.11, -16.73, -4.2], ["N", -2.1, -8.33, -8.37], ["N", 6.21, -14.63, -2.08], ["N", 8.37, -12.51, -2.09], ["N", -0.01, -16.72, -2.1], ["N", 2.09, -10.44, -6.29], ["N", 4.18, -8.35, -6.3], ["N", -4.19, -12.51, -6.29], ["N", -0.01, -14.62, -4.17], ["N", 2.08, -12.52, -4.19], ["N", 4.18, -10.43, -4.2], ["N", -4.17, -14.62, -4.19], ["N", 2.07, -14.6, -2.08], ["N", 4.2, -12.54, -2.08], ["N", 6.29, -10.46, -2.07], ["N", -2.08, -14.67, -2.08], ["N", -4.2, -8.34, -6.4], ["N", 4.18, -14.62, 0.03], ["N", 6.27, -12.54, 0.03], ["N", -2.1, -16.72, 0.0], ["N", -2.1, -10.42, -6.31], ["N", 0.01, -8.34, -6.37], ["N", 2.09, -6.27, -6.24], ["N", -6.27, -10.44, -6.28], ["N", -2.1, -12.51, -4.26], ["N", -0.02, -10.48, -4.18], ["N", 2.15, -8.35, -4.21], ["N", 4.2, -6.25, -4.19], ["N", -4.17, -10.47, -4.18], ["N", 0.04, -12.51, -2.08], ["N", 2.09, -10.44, -2.1], ["N", 4.2, -8.36, -2.1], ["N", -4.23, -12.51, -2.09], ["N", 0.01, -14.6, 0.02], ["N", 2.09, -12.53, -0.06], ["N", 4.19, -10.44, 0.03], ["N", -4.16, -14.6, 0.0], ["N", -4.18, -6.34, -4.18], ["N", 4.25, -12.52, 2.12], ["N", 6.27, -10.42, 2.11], ["N", -2.06, -14.63, 2.12], ["N", -2.08, -8.33, -4.34], ["N", 0.0, -6.21, -4.18], ["N", 2.11, -4.18, -4.2], ["N", -6.38, -8.36, -4.31], ["N", -2.1, -10.36, -2.24], ["N", 0.08, -8.35, -1.97], ["N", 2.06, -6.28, -2.08], ["N", -6.29, -10.51, -2.08], ["N", -2.09, -12.62, 0.12], ["N", 0.04, -10.44, 0.0], ["N", 2.1, -8.36, -0.07], ["N", 4.19, -6.27, 0.0], ["N", -4.22, -10.45, -0.01], ["N", -0.05, -12.53, 2.11], ["N", 2.09, -10.39, 2.1], ["N", 4.31, -8.34, 1.99], ["N", -4.18, -12.53, 2.09], ["N", -6.23, -6.23, -2.11], ["N", 2.1, -12.51, 4.26], ["N", 4.16, -10.48, 4.19], ["N", -4.1, -14.61, 4.2], ["N", -4.16, -8.39, -1.94], ["N", -2.1, -6.23, -2.1], ["N", -0.01, -4.18, -2.1], ["N", -8.44, -8.36, -2.09], ["N", -2.08, -8.25, 0.16], ["N", -0.01, -6.28, 0.01], ["N", 2.08, -4.19, -0.06], ["N", -6.28, -8.39, 0.07], ["N", -2.09, -10.46, 2.2], ["N", -0.08, -8.36, 2.13], ["N", 2.1, -6.31, 2.1], ["N", -6.22, -10.47, 2.1], ["N", -2.07, -12.55, 4.2], ["N", 0.03, -10.44, 4.15], ["N", 1.99, -8.35, 4.31], ["N", 4.18, -6.23, 4.18], ["N", -0.01, -16.73, -6.28], ["N", -6.26, -4.25, -0.03], ["N", 6.34, -16.7, -4.21], ["N", 8.38, -14.63, -4.18], ["N", -0.01, -18.81, -4.19], ["N", -4.17, -6.3, -0.01], ["N", -2.11, -4.18, 0.0], ["N", 0.0, -2.09, -0.01], ["N", -8.35, -6.27, -0.01], ["N", -4.2, -8.37, 2.12], ["N", -2.1, -6.27, 2.11], ["N", -0.07, -4.19, 2.09], ["N", -4.19, -14.56, -8.39], ["N", 2.08, -14.62, -6.27], ["N", 4.2, -12.53, -6.29], ["N", 6.27, -10.46, -6.23], ["N", -2.11, -14.61, -6.27], ["N", 2.02, -16.72, -4.19], ["N", 4.16, -14.55, -4.17], ["N", 6.28, -12.54, -4.19], ["N", -2.08, -12.53, -8.41], ["N", -0.01, -10.44, -8.39], ["N", 2.09, -8.42, -8.4], ["N", -6.21, -12.53, -8.39], ["N", -4.19, -10.43, -8.4], ["N", -0.01, -12.52, -6.27], ["Ti", 6.31, -12.64, -6.37], ["Ti", 2.17, -18.77, -4.21], ["Ti", 6.34, -14.66, -4.17], ["Ti", 8.35, -12.66, -4.21], ["Ti", -0.03, -12.56, -8.38], ["Ti", 2.04, -10.46, -8.38], ["Ti", 4.19, -8.33, -8.39], ["Ti", -2.18, -16.69, -6.34], ["Ti", -0.01, -14.64, -6.26], ["Ti", 2.06, -12.53, -6.25], ["Ti", 4.25, -10.43, -6.35], ["Ti", -0.09, -16.71, -4.18], ["Ti", 2.1, -14.66, -4.19], ["Ti", 4.21, -12.5, -4.2], ["Ti", 6.31, -10.44, -4.14], ["Ti", -0.06, -18.85, -2.11], ["Ti", 2.14, -16.72, -2.18], ["Ti", 4.14, -14.67, -2.15], ["Ti", 6.31, -12.63, -2.06], ["Ti", -4.13, -12.48, -8.42], ["Ti", -2.08, -10.36, -8.46], ["Ti", -0.02, -8.29, -8.45], ["Ti", -4.2, -14.64, -6.35], ["Ti", -2.09, -12.53, -6.32], ["Ti", -0.02, -10.36, -6.28], ["Ti", 2.07, -8.31, -6.3], ["Ti", 4.16, -6.27, -6.33], ["Ti", -2.11, -14.58, -4.15], ["Ti", -0.08, -12.53, -4.13], ["Ti", 2.01, -10.39, -4.21], ["Ti", 4.24, -8.36, -4.2], ["Ti", -2.12, -16.73, -2.09], ["Ti", -0.03, -14.57, -2.08], ["Ti", 2.11, -12.49, -2.12], ["Ti", 4.22, -10.43, -2.08], ["Ti", 0.05, -16.71, 0.01], ["Ti", 2.08, -14.63, 0.14], ["Ti", 4.12, -12.54, 0.1], ["Ti", 6.28, -10.43, 0.0], ["Ti", -4.18, -10.38, -6.24], ["Ti", -2.1, -8.33, -6.23], ["Ti", 0.03, -6.32, -6.27], ["Ti", 2.11, -4.23, -6.29], ["Ti", -4.12, -12.54, -4.12], ["Ti", -2.1, -10.27, -4.15], ["Ti", 2.06, -6.32, -4.16], ["Ti", -4.12, -14.57, -2.07], ["Ti", -0.24, -10.39, -2.05], ["Ti", 2.04, -8.4, -2.15], ["Ti", 4.16, -6.28, -2.09], ["Ti", -2.05, -14.61, -0.01], ["Ti", -0.02, -12.48, 0.01], ["Ti", 2.12, -10.43, 0.11], ["Ti", 4.12, -8.34, 0.02], ["Ti", -2.05, -16.7, 2.17], ["Ti", 0.1, -14.66, 2.14], ["Ti", 4.08, -10.35, 2.13], ["Ti", -6.23, -10.33, -4.12], ["Ti", -2.14, -6.45, -4.15], ["Ti", 0.0, -4.15, -4.18], ["Ti", -4.05, -10.33, -2.1], ["Ti", -0.04, -6.41, -2.13], ["Ti", 2.12, -4.12, -2.14], ["Ti", -4.05, -12.48, -0.05], ["Ti", -0.03, -8.4, 0.06], ["Ti", 2.08, -6.28, 0.09], ["Ti", -4.21, -14.61, 2.14], ["Ti", -2.07, -12.48, 2.12], ["Ti", 0.08, -10.44, 2.05], ["Ti", 4.1, -6.31, 2.11], ["Ti", -1.98, -14.68, 4.21], ["Ti", 0.1, -12.46, 4.18], ["Ti", 2.1, -10.35, 4.14], ["Ti", -4.19, -6.51, -2.17], ["Ti", -2.2, -4.17, -2.18], ["Ti", -0.1, -2.02, -2.1], ["Ti", -6.36, -10.42, 0.0], ["Ti", -4.13, -8.44, -0.04], ["Ti", -2.1, -6.32, -0.06], ["Ti", 0.03, -4.17, 0.03], ["Ti", -4.13, -10.46, 2.07], ["Ti", -2.12, -8.41, 2.1], ["Ti", 0.11, -6.29, 2.11], ["Ti", -4.25, -12.58, 4.2], ["Ti", -2.03, -10.45, 4.28], ["Ti", 0.01, -8.41, 4.2], ["Ti", -8.36, -8.4, 0.0], ["Ti", -6.24, -6.38, -0.05], ["Ti", -4.22, -4.08, 0.0], ["Ti", -2.07, -1.99, 0.01], ["Ti", 10.38, -14.63, -4.19], ["Ti", -6.32, -8.43, 2.12]]}, "run_times": ["relaxations with the learned potential PET-MAD, and not DFT, 4 runs (196 to 208 atoms): 31 to 243 s each on 4 vCPUs (AMD EPYC).", "PBEsol relaxation, in VASP, 4 runs (196 to 208 atoms): 1,105 to 3,339 s each on 32 vCPUs (AMD EPYC).", "r²SCAN single point with optical matrix elements, in VASP, 6 runs (196 to 208 atoms): 1,863 to 2,674 s each on 32 vCPUs (AMD EPYC).", "PBEsol single point with optical matrix elements, in VASP, 6 runs (196 to 208 atoms): 1,004 to 2,740 s each on 32 vCPUs (AMD EPYC, Intel Xeon).", "LDA single point with optical matrix elements, in VASP, 6 runs (196 to 208 atoms): 1,185 to 2,229 s each on 32 vCPUs (AMD EPYC)."]}